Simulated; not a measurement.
{"formula": "C21H48N3NaZn", "space_group": "P1", "property": "spin–orbit splittings at the band edges", "method": {"name": "r²SCAN with spin–orbit coupling", "program": "dft", "known_error": "In our tests on 11 semiconductors with no atom heavier than tellurium, r²SCAN's split-off energies were typically 5% under the measured ones (in Carrier and Wei, arXiv:cond-mat/0403409), while its gaps are usually too narrow, and its spin splittings have had only one test against measurement (Sakano et al., arXiv:1205.3005)."}, "notes": ["The bands, and so the gap, were made self-consistent with spin–orbit coupling, with no atom moved.", "Coordinates of k are in the reciprocal axes of the conventional cell.", "The remaining notes are on the crystal's structure and ground state.", "In a crystal of molecules, the gap in r²SCAN+rVV10 was typically 35 to 45% narrower than by G₀W₀ in our tests."], "values": {"r²SCAN_gap_without_the_coupling_eV": 3.24, "r²SCAN_gap_with_the_coupling_eV": 3.24, "valence_top_at": "near k = (−0.42, 0.08, 0.08)", "conduction_bottom_at": "Γ", "valence_spin_splitting_meV": 0, "valence_spin_splitting_coefficient_α_eV_Å": "under 0.05", "conduction_spin_splitting_meV": 0, "conduction_spin_splitting_coefficient_α_eV_Å": "under 0.05"}, "structure": {"cell": {"a": 8.084, "b": 9.426, "c": 9.52, "alpha": 61.42, "beta": 78.82, "gamma": 74.48}, "sites": [["Na", "1a", 0.0123, 0.0036, -0.0059], ["Zn", "1a", 0.2472, 0.6098, 0.1367], ["C", "1a", 0.0321, 0.9282, 0.3689], ["C", "1a", 0.118, 0.3389, 0.7725], ["C", "1a", 0.157, 0.7976, 0.3264], ["C", "1a", 0.1682, 0.2854, 0.3873], ["C", "1a", 0.2888, 0.9042, 0.8096], ["C", "1a", 0.3239, 0.8556, 0.2437], ["C", "1a", 0.3274, 0.6353, 0.8104], ["C", "1a", 0.3204, 0.3676, 0.2952], ["C", "1a", 0.3509, 0.7191, 0.9063], ["C", "1a", 0.4361, 0.2612, 0.2195], ["C", "1a", 0.4225, 0.365, 0.4163], ["C", "1a", 0.5431, 0.6895, 0.9215], ["C", "1a", 0.6182, 0.0963, 0.916], ["C", "1a", 0.7895, 0.8182, 0.3523], ["C", "1a", 0.7846, 0.2905, 0.7153], ["C", "1a", 0.7977, 0.0337, 0.7147], ["C", "1a", 0.8079, 0.3758, 0.8086], ["C", "1a", 0.8535, 0.6425, 0.2087], ["C", "1a", 0.8626, 0.8737, 0.4495], ["C", "1a", 0.9256, 0.6932, 0.3102], ["C", "1a", 0.9639, 0.3808, -0.0058], ["N", "1a", 0.0808, 0.7565, 0.2271], ["N", "1a", 0.7804, 0.1151, 0.816], ["N", "1a", 0.9687, 0.306, 0.8894], ["H", "1a", 0.0855, 0.3353, 0.05], ["H", "1a", 0.0921, 0.9532, 0.4464], ["H", "1a", 0.1078, 0.4716, 0.6914], ["H", "1a", 0.0936, 0.2738, 0.3103], ["H", "1a", 0.0797, 0.3547, 0.4457], ["H", "1a", 0.1331, 0.2749, 0.6995], ["H", "1a", 0.1539, 0.9363, 0.782], ["H", "1a", 0.1885, 0.6874, 0.4427], ["H", "1a", 0.1922, 0.6584, 0.7887], ["H", "1a", 0.2342, 0.2954, 0.8358], ["H", "1a", 0.2122, 0.1592, 0.4815], ["H", "1a", 0.3006, 0.9672, 0.1292], ["H", "1a", 0.3051, 0.9735, 0.8698], ["H", "1a", 0.3633, 0.9531, 0.692], ["H", "1a", 0.3697, 0.2533, 0.1342], ["H", "1a", 0.3825, 0.8861, 0.3173], ["H", "1a", 0.3487, 0.4396, 0.4759], ["H", "1a", 0.3727, 0.5013, 0.8717], ["H", "1a", 0.4, 0.6813, 0.6911], ["H", "1a", 0.4177, 0.7612, 0.2183], ["H", "1a", 0.4601, 0.2376, 0.5115], ["H", "1a", 0.4787, 0.1332, 0.3118], ["H", "1a", 0.5527, 0.3084, 0.1553], ["H", "1a", 0.5076, 0.1532, 0.8415], ["H", "1a", 0.5418, 0.4105, 0.3601], ["H", "1a", 0.5693, 0.7552, 0.9808], ["H", "1a", 0.5988, 0.5591, 0.991], ["H", "1a", 0.6155, 0.7329, 0.8022], ["H", "1a", 0.6027, 0.153, 0.9955], ["H", "1a", 0.6159, 0.9658, 0.9902], ["H", "1a", 0.6766, 0.7647, 0.4187], ["H", "1a", 0.665, 0.3575, 0.6532], ["H", "1a", 0.6865, 0.0809, 0.6426], ["H", "1a", 0.7013, 0.3694, 0.9002], ["H", "1a", 0.7443, 0.9256, 0.2407], ["H", "1a", 0.7355, 0.5959, 0.2664], ["H", "1a", 0.7685, 0.9722, 0.4678], ["H", "1a", 0.8065, 0.9011, 0.789], ["H", "1a", 0.8004, 0.508, 0.7254], ["H", "1a", 0.8235, 0.7482, 0.0921], ["H", "1a", 0.8595, 0.3489, 0.0885], ["H", "1a", 0.886, 0.7702, 0.5692], ["H", "1a", 0.8893, 0.2991, 0.6218], ["H", "1a", 0.9138, 0.0541, 0.6332], ["H", "1a", 0.9437, 0.5164, 0.9275], ["H", "1a", 0.9466, 0.546, 0.1863], ["H", "1a", 0.9555, 0.5824, 0.4265], ["H", "1a", 1.0081, 0.0446, 0.2581]], "relaxed_in": "r²SCAN+rVV10", "starting_structure": "a measured one from the Crystallography Open Database"}, "ground_state": {"method": "r²SCAN+rVV10", "program": "dft", "energy_above_hull_meV_per_atom": 105, "magnetic_order": "none"}, "notes_on_the_results": {"notes": ["Without the coupling, neither edge is a threefold level that lies clear of the other bands, so no split-off energy is given.", "Spins at the valence edge: the band's two branches lie within 1 meV of each other. Near the zone-boundary point k = (0.5, 0, 0) they have no splitting that is linear in k, or one with a coefficient under 0.05 eV Å. The fit gives about 0.007, which is too small to be resolved here.", "Spins at the conduction edge: the band's two branches lie within 1 meV of each other. Near Γ they have no splitting that is linear in k, or one with a coefficient under 0.05 eV Å.", "The remaining notes are on the crystal's structure and ground state.", "Its volume ends 7% smaller than in the measured structure from which it began. The calculation leaves out thermal and zero-point expansion."]}, "run_times": {"this_property": ["r²SCAN single point, 2 runs (74 atoms): 34 s (18 k-points) and 53 s (64 k-points) on 16 vCPUs (Intel Xeon).", "r²SCAN single point with band energies, 2 runs (74 atoms, 18 k-points): 19 s (bands at 30 k-points) and 80 s (bands at 96 k-points) on 16 vCPUs.", "r²SCAN+SOC single point with band energies (74 atoms, 18 k-points, with a search for the band edges over many further k-points): 3.8 min on 16 vCPUs (Intel Xeon).", "Together these used 1.8 vCPU-hours."]}}